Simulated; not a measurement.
{"formula": "Ga2SnBi", "space_group": "P2_1/m", "property": "optical response and colour of a metal", "method": {"name": "r²SCAN+rVV10", "program": "dft", "known_error": "In our tests on 21 metals, its reflectance near 633 nm missed the measured one by 4 percentage points in the median, but by 19 to 28 in copper, TiN and AuAl₂, and in an earlier test by 38 in VN."}, "notes": ["The spectrum is that of independent particles, without local fields or spin–orbit coupling. The free electrons' damping isn't calculated, but taken as 0.1 eV. The transitions between bands are smeared by 0.1 eV, and their lifetimes, which would smooth peaks and dips, are left out.", "A reflectance is a flat surface's at normal incidence, and the colour is that of its mirror reflection in daylight. They and ε are means over polarisations. The film is free-standing and has that mean ε, and the sunlight is AM1.5G. The sphere is far smaller than the wavelength, and a value for a range is a mean over photon energy.", "The lowest plasmon is taken as the first energy at which ε₁ rises through zero with an ε₂ under 2, or under 5 if that zero is sharp. The strongest peak of energy loss can lie far higher. Over 8 eV ε₁ often grazes zero, so the plasmon can be many eV wide, and another zero could have counted. Its energy hasn't been tested against measurement."], "caution": "The crystal's structure or ground state is in some doubt; see the notes after the results.", "values": {"unscreened_plasma_energy_of_free_electrons_eV": 7.79, "least_unscreened_plasma_energy_over_polarisations_eV": 7.25, "polarisation_of_plasmon_and_onset": "in the direction in which the crystal conducts best", "lowest_plasmon_eV": 13.68, "interband_onset_eV": null, "reflectance_percent": {"450 nm": 79, "550 nm": 84, "633 nm": 87, "650 nm": 87}, "permittivity_at_633_nm": {"ε1": -34, "ε2": 15}, "interband_ε2": {"0.5 eV": 202, "0.75 eV": 119, "1 eV": 72, "1.25 eV": 44, "1.5 eV": 27, "2 eV": 14, "3 eV": 8.6, "5 eV": 3.7}, "plasmonic_quality_−ε1/ε2_at_633_nm": 2.2, "colour_CIELAB": {"L*": 94, "a*": 0, "b*": 4, "C*": 4}, "sunlight_absorbed_by_an_opaque_piece_percent": 14, "daylight_through_a_10_nm_film_percent": 18, "width_of_hyperbolic_range_eV": 0.0, "absorption_of_a_small_sphere_in_water_um2_per_um3": {"400 to 700 nm": 7.9, "700 to 1350 nm": 1.1}, "mean_interband_ε2_from_800_to_2500_nm": 82}, "structure": {"cell": {"a": 5.87, "b": 4.168, "c": 8.234, "beta": 98.58}, "sites": [["Ga", "2e", 0.2322, 0.25, 0.3508], ["Ga", "2e", 0.8178, 0.25, 0.4529], ["Sn", "2e", 0.4732, 0.25, 0.7406], ["Bi", "2e", 0.8364, 0.25, 0.0706]], "relaxed_in": "r²SCAN+rVV10", "starting_structure": "a calculated one from the Alexandria database"}, "ground_state": {"method": "r²SCAN+rVV10", "program": "dft", "energy_above_hull_meV_per_atom": 123, "magnetic_order": "none"}, "notes_on_the_results": {"notes": ["The free electrons' plasma energy is 7.79 eV (8.3 at 39° from c, 7.8 at 48° from a and 7.2 along b). The plasmon is given for light polarised in the direction in which the crystal conducts best. With the transitions between bands, the lowest plasmon lies at 13.68 eV, where that polarisation's ε₁ rises through zero and ε₂, with the free electrons' part, is 0.25.", "For light polarised in the direction in which the crystal conducts best, the ε₂ of the transitions between bands is already over 1 at 0.3 eV, the lowest energy that is looked at, so no onset is given. A clear window, in which it stays under 1 just above the plasmon, is looked for only where the plasmon lies under 5 eV.", "At 633 nm, depending on the polarisation, the reflectance runs from 84 to 90%, a contrast of 5 points by the unrounded values.", "The absorption of a small sphere of it in water has no strong, clear peak between 0.5 and 5 eV, but rises to 82 μm² per μm³ by 5 eV. The sphere's plasmon needs ε₁ near −3.5 and a small ε₂.", "The remaining notes are on the crystal's structure and ground state.", "The crystal's relaxation moved far from the starting structure.", "Started from a learned potential's guess instead, DFT relaxes the crystal into another form, with space group P2_1/m and 25.40 Å³ per atom, which is 56 meV per atom lower, and which the energy above the hull doesn't count."]}, "run_times": {"this_property": ["r²SCAN+rVV10 single point with independent-particle optics (8 atoms, 324 k-points, 162-point k-mesh for the optics, 114 bands, k·p interpolation between the k-points): 44 s on 16 vCPUs (AMD EPYC)."]}}